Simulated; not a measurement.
{"formula": "EuPaO4", "space_group": "R-3m", "property": "band gap", "method": {"name": "HSE06, without phonons or spin–orbit coupling", "program": "dft", "known_error": "We have no test on trivalent europium, whose empty 4f level may set the gap, and in our tests on three chalcogenides of divalent europium, whose gaps start from 4f levels, HSE06 was 1 to 1.5 eV narrower than the measured gap."}, "notes": ["The least direct gap is taken within one spin.", "HSE06's band edges were sought on its k-mesh, at points where the ground state's bands lie at or near their edges, and where its own levels pointed to a narrower gap. So a place that symmetry doesn't fix is usually taken from those bands, and is only rough.", "Spin–orbit coupling, which is left out, splits a partly filled f shell, and may change this gap markedly.", "Coordinates of k are in the reciprocal axes of the conventional cell.", "The remaining notes are on the crystal's structure and ground state.", "Few compounds of Pa have been made, so a missing competing phase is likelier than usual.", "r²SCAN puts Eu's filled 4f levels too high, which narrows the gap of a compound of divalent Eu or closes it, and its volume can be 5% too small. It also binds trivalent Eu too weakly, by about 0.6 eV for each Eu atom beyond its usual error, in our test against measurement.", "r²SCAN can choose the wrong magnetic order, or give one to a crystal that really has none."], "caution": "The crystal's structure or ground state is in some doubt; see the notes after the results.", "structure": {"cell": {"a": 3.881, "c": 18.42}, "sites": [["Eu", "3a", 0, 0, 0], ["Pa", "3b", 0, 0, 0.5], ["O", "6c", 0, 0, 0.1319], ["O", "6c", 0, 0, 0.3824]], "relaxed_in": "r²SCAN", "starting_structure": "a calculated one from the Alexandria database"}, "values": {"band_gap_eV": 3.78, "gap_type": "indirect", "valence_top_at": "near k = (0.33, 0, 1.33)", "conduction_bottom_at": "zone-boundary point k = (0, 0, 1.5)", "least_direct_gap_eV": 3.84, "least_direct_gap_at": "near k = (0.33, 0, 1.33)", "band_gap_with_spin_orbit_eV": null}, "ground_state": {"method": "r²SCAN", "program": "dft", "energy_above_hull_meV_per_atom": 0, "band_gap_eV": 0.69, "band_gap_with_spin_orbit_eV": 0.58, "magnetic_order": "ferromagnetic", "kind_of_order_is_decided_in_this_method": false}, "notes_on_the_results": {"notes": ["Both edges belong to the majority spin.", "HSE06 with spin–orbit coupling isn't set up here for magnets. The change that the coupling makes in r²SCAN would leave a gap of 3.67 eV, but what it does to this partly filled shell there needn't hold in HSE06.", "The remaining notes are on the crystal's structure and ground state.", "Its Eu has a moment of about 6 μB, which marks it as trivalent, or nearly so. The real trivalent ion has no moment in its ground state, since its orbital moment, which is left out here, cancels its spin. r²SCAN also puts its one empty majority-spin 4f level at or just above the Fermi level, which closes any real gap or makes it far too narrow.", "The magnetic order is undecided, since the lowest states are too close to rank with confidence.", "The gap depends on the order: in r²SCAN and on the same k-points, another state, with opposed spins and no net moment, has a gap that is 0.20 eV wider."]}, "run_times": {"this_property": ["HSE06 single point with band energies, 2 runs (6 atoms, 108 k-points, spin-polarised): 32 s (bands at 1 k-point) and 42 s (bands at 2 k-points) on 16 vCPUs."]}}